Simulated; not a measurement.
{"material": "amorphous Ta₀.₉Y₀.₁O₂.₄ on GaN", "family": "amorphous insulators on GaN and silicon carbide", "design": {"channel": "GaN", "host": "Ta", "guest": "Y", "share": 0.1, "nitrogen": 0}, "what": "one periodic stack of amorphous Ta₀.₉Y₀.₁O₂.₄ and GaN(0001), with two interfaces", "formula": "Ga120Ta27Y3H18N120O81", "method": "Quenched from the melt with the learned potential PET-MAD, and partly relaxed in r²SCAN with the channel's inner planes held. The barriers use this stack's line-up, HSE06 edges for the channel, and dielectric-dependent PBE0 edges for the vibrating glass. The channel is two mirrored halves, whose backs are capped with hydrogen and face each other across a gap.", "check_against_measurements": {"summary": "Barriers for holes were compared with 18 photoemission values from three groups, mostly of simple oxides on GaN. A change of insulator within one group's values was 0.63 eV off, against 1.03 eV for predicting no change, but among the metal oxides alone it was hardly better than predicting no change. Barriers for electrons failed the same check (1.6 eV off, no better than no change), and oxynitrides, the interface's own dipole and the other properties are unchecked.", "properties": {"barrier for holes": {"bar": "missed, with an error in a change of 0.63 eV, where 0.5 was allowed and predicting no change gives 1.03", "least_change_taken_as_resolved": "0.65 eV"}}, "failed": {"barrier for electrons": "an error in a change of 1.63 eV, against a bar of 0.50 and 1.60 for predicting no change"}}, "known_limit": "Against 12 measured cases on GaN and SiC, ten of this method's conduction edges were within about 0.8 eV, as often high as low. MgO's was about 3 eV too low, and that of an oxide of Al and Ti 1.5 eV too high. So a change in the barrier for electrons between insulators was no better than predicting none.", "caveats": ["By our own rule, a cell is partly crystallised if its cations' strongest Bragg peak is over half a perfect crystal's. Glassy ones have 0.15 to 0.4 of it, and some lie between.", "The hybrid's gaps of these glasses can miss those of real films by about 2 eV either way. Silica's is 9.9 eV against a measured 8.9 (Afanas'ev and Stesmans, 2000), and MgO's barriers on GaN are 2.3 eV for holes and 0.1 for electrons, against a measured 1.2 and 2.8 (Supardan and colleagues, 2019)."], "against_photoemission": "This very pair wasn't compared. In the check's Ta₂O₅ on GaN, the insulator's conduction edge over the channel's valence edge is 0.78 eV above one group's measured value, and the barrier for holes is 0.44 eV above one group's measured value. This design may miss by another amount.", "quench_ps": 13.8, "partly_crystallised": false, "strongest_bragg_peak_of_the_cations": 0.208, "barriers_ev": {"electrons": 1.227, "holes": 1.186}, "r2scan_gap_at_one_k_point_ev": 2.416, "largest_force_left_ev_angstrom": 0.038, "structure_from_learned_potential": {"lattice_angstrom": [[9.567, 5.524, 0.0], [-9.567, 5.524, 0.0], [0.0, 0.0, 45.388]], "sites_fractional": [["Ga", 0.0034, 0.5016, 0.6189], ["Ga", 0.1627, 0.8346, 0.6193], ["Ga", 0.9982, 0.002, 0.6176], ["Ga", 0.1628, 0.3337, 0.6185], ["Ga", 0.3389, 0.6746, 0.6189], ["Ga", 0.3271, 0.1692, 0.6194], ["Ga", 0.4995, 0.506, 0.6175], ["Ga", 0.6677, 0.8379, 0.6146], ["Ga", 0.4979, 0.0041, 0.617], ["Ga", 0.667, 0.3427, 0.6206], ["Ga", 0.8343, 0.6732, 0.6157], ["Ga", 0.831, 0.1698, 0.6158], ["N", 0.1685, 0.6709, 0.6053], ["N", 0.3279, 0.0023, 0.6051], ["N", 0.1632, 0.1689, 0.6034], ["N", 0.3308, 0.5028, 0.6052], ["N", 0.4994, 0.8378, 0.6022], ["N", 0.4977, 0.3357, 0.6055], ["N", 0.6662, 0.6692, 0.6023], ["N", 0.8357, 0.0055, 0.6028], ["N", 0.664, 0.1751, 0.6045], ["N", 0.8366, 0.5041, 0.6051], ["N", 0.0015, 0.8376, 0.6032], ["N", 0.0002, 0.3372, 0.603], ["Ga", 0.167, 0.6673, 0.5617], ["Ga", 0.332, 0.0002, 0.5616], ["Ga", 0.1663, 0.1671, 0.561], ["Ga", 0.3326, 0.5003, 0.5615], ["Ga", 0.4992, 0.8335, 0.5602], ["Ga", 0.4998, 0.3331, 0.5618], ["Ga", 0.6664, 0.6667, 0.56], ["Ga", 0.8345, 0.001, 0.5602], ["Ga", 0.666, 0.1682, 0.5612], ["Ga", 0.8339, 0.4996, 0.5615], ["Ga", 0.0009, 0.8343, 0.5606], ["Ga", 0.0008, 0.3343, 0.5607], ["N", 0.0, 0.5, 0.5468], ["N", 0.1667, 0.8333, 0.5468], ["N", 0.0, 0.0, 0.5468], ["N", 0.1667, 0.3333, 0.5468], ["N", 0.3333, 0.6667, 0.5468], ["N", 0.3333, 0.1667, 0.5468], ["N", 0.5, 0.5, 0.5468], ["N", 0.6667, 0.8333, 0.5468], ["N", 0.5, 0.0, 0.5468], ["N", 0.6667, 0.3333, 0.5468], ["N", 0.8333, 0.6667, 0.5468], ["N", 0.8333, 0.1667, 0.5468], ["Ga", 0.0, 0.5, 0.5037], ["Ga", 0.1667, 0.8333, 0.5037], ["Ga", 0.0, 0.0, 0.5037], ["Ga", 0.1667, 0.3333, 0.5037], ["Ga", 0.3333, 0.6667, 0.5037], ["Ga", 0.3333, 0.1667, 0.5037], ["Ga", 0.5, 0.5, 0.5037], ["Ga", 0.6667, 0.8333, 0.5037], ["Ga", 0.5, 0.0, 0.5037], ["Ga", 0.6667, 0.3333, 0.5037], ["Ga", 0.8333, 0.6667, 0.5037], ["Ga", 0.8333, 0.1667, 0.5037], ["N", 0.1667, 0.6667, 0.4896], ["N", 0.3333, 1.0, 0.4896], ["N", 0.1667, 0.1667, 0.4896], ["N", 0.3333, 0.5, 0.4896], ["N", 0.5, 0.8333, 0.4896], ["N", 0.5, 0.3333, 0.4896], ["N", 0.6667, 0.6667, 0.4896], ["N", 0.8333, 1.0, 0.4896], ["N", 0.6667, 0.1667, 0.4896], ["N", 0.8333, 0.5, 0.4896], ["N", 0.0, 0.8333, 0.4896], ["N", 1.0, 0.3333, 0.4896], ["Ga", 0.1667, 0.6667, 0.4465], ["Ga", 0.3333, 1.0, 0.4465], ["Ga", 0.1667, 0.1667, 0.4465], ["Ga", 0.3333, 0.5, 0.4465], ["Ga", 0.5, 0.8333, 0.4465], ["Ga", 0.5, 0.3333, 0.4465], ["Ga", 0.6667, 0.6667, 0.4465], ["Ga", 0.8333, 1.0, 0.4465], ["Ga", 0.6667, 0.1667, 0.4465], ["Ga", 0.8333, 0.5, 0.4465], ["Ga", 0.0, 0.8333, 0.4465], ["Ga", 1.0, 0.3333, 0.4465], ["N", 0.0, 0.5, 0.4324], ["N", 0.1667, 0.8333, 0.4324], ["N", 0.0, 0.0, 0.4324], ["N", 0.1667, 0.3333, 0.4324], ["N", 0.3333, 0.6667, 0.4324], ["N", 0.3333, 0.1667, 0.4324], ["N", 0.5, 0.5, 0.4324], ["N", 0.6667, 0.8333, 0.4324], ["N", 0.5, 0.0, 0.4324], ["N", 0.6667, 0.3333, 0.4324], ["N", 0.8333, 0.6667, 0.4324], ["N", 0.8333, 0.1667, 0.4324], ["Ga", 0.0, 0.5, 0.3893], ["Ga", 0.1667, 0.8333, 0.3893], ["Ga", 0.0, 0.0, 0.3893], ["Ga", 0.1667, 0.3333, 0.3893], ["Ga", 0.3333, 0.6667, 0.3893], ["Ga", 0.3333, 0.1667, 0.3893], ["Ga", 0.5, 0.5, 0.3893], ["Ga", 0.6667, 0.8333, 0.3893], ["Ga", 0.5, 0.0, 0.3893], ["Ga", 0.6667, 0.3333, 0.3893], ["Ga", 0.8333, 0.6667, 0.3893], ["Ga", 0.8333, 0.1667, 0.3893], ["N", 0.1667, 0.6667, 0.3752], ["N", 0.3333, 1.0, 0.3752], ["N", 0.1667, 0.1667, 0.3752], ["N", 0.3333, 0.5, 0.3752], ["N", 0.5, 0.8333, 0.3752], ["N", 0.5, 0.3333, 0.3752], ["N", 0.6667, 0.6667, 0.3752], ["N", 0.8333, 1.0, 0.3752], ["N", 0.6667, 0.1667, 0.3752], ["N", 0.8333, 0.5, 0.3752], ["N", 0.0, 0.8333, 0.3752], ["N", 1.0, 0.3333, 0.3752], ["H", 0.3333, 1.0, 0.3527], ["H", 0.1667, 0.1667, 0.3527], ["H", 0.3333, 0.5, 0.3527], ["H", 0.5, 0.8333, 0.3527], ["H", 0.6667, 0.6667, 0.3527], ["H", 0.6667, 0.1667, 0.3527], ["H", 0.8333, 0.5, 0.3527], ["H", 0.0, 0.8333, 0.3527], ["H", 1.0, 0.3333, 0.3527], ["Ga", 0.9971, 0.4985, 0.0003], ["Ga", 0.1677, 0.834, 0.0025], ["Ga", 0.9935, 0.9973, 0.0025], ["Ga", 0.1639, 0.3305, 0.0022], ["Ga", 0.3335, 0.6654, 0.002], ["Ga", 0.3287, 0.1634, 0.0024], ["Ga", 0.4977, 0.4983, 0.999], ["Ga", 0.6652, 0.8295, 0.9977], ["Ga", 0.5015, 0.0021, 0.9983], ["Ga", 0.6569, 0.329, 0.0011], ["Ga", 0.8378, 0.6635, 0.9974], ["Ga", 0.8293, 0.1721, 0.0004], ["N", 0.1655, 0.6654, 0.0145], ["N", 0.3359, 0.0001, 0.0146], ["N", 0.1611, 0.163, 0.0152], ["N", 0.3335, 0.4978, 0.015], ["N", 0.5006, 0.8345, 0.0131], ["N", 0.4938, 0.3333, 0.0152], ["N", 0.6696, 0.6634, 0.0124], ["N", 0.8261, 0.001, 0.0132], ["N", 0.6615, 0.166, 0.0154], ["N", 0.829, 0.4953, 0.0132], ["N", 0.9973, 0.8301, 0.0151], ["N", 0.9983, 0.334, 0.015], ["Ga", 0.1665, 0.6662, 0.0575], ["Ga", 0.3349, 0.0003, 0.0574], ["Ga", 0.166, 0.1662, 0.0579], ["Ga", 0.3342, 0.4996, 0.0576], ["Ga", 0.501, 0.8345, 0.0565], ["Ga", 0.4996, 0.3342, 0.0576], ["Ga", 0.6675, 0.6662, 0.056], ["Ga", 0.8313, 0.0, 0.0567], ["Ga", 0.6657, 0.1664, 0.0574], ["Ga", 0.8327, 0.4998, 0.0567], ["Ga", 0.999, 0.8321, 0.0575], ["Ga", 0.9994, 0.3334, 0.0575], ["N", 0.0, 0.5, 0.0713], ["N", 0.1667, 0.8333, 0.0713], ["N", 0.0, 0.0, 0.0713], ["N", 0.1667, 0.3333, 0.0713], ["N", 0.3333, 0.6667, 0.0713], ["N", 0.3333, 0.1667, 0.0713], ["N", 0.5, 0.5, 0.0713], ["N", 0.6667, 0.8333, 0.0713], ["N", 0.5, 0.0, 0.0713], ["N", 0.6667, 0.3333, 0.0713], ["N", 0.8333, 0.6667, 0.0713], ["N", 0.8333, 0.1667, 0.0713], ["Ga", 0.0, 0.5, 0.1144], ["Ga", 0.1667, 0.8333, 0.1144], ["Ga", 0.0, 0.0, 0.1144], ["Ga", 0.1667, 0.3333, 0.1144], ["Ga", 0.3333, 0.6667, 0.1144], ["Ga", 0.3333, 0.1667, 0.1144], ["Ga", 0.5, 0.5, 0.1144], ["Ga", 0.6667, 0.8333, 0.1144], ["Ga", 0.5, 0.0, 0.1144], ["Ga", 0.6667, 0.3333, 0.1144], ["Ga", 0.8333, 0.6667, 0.1144], ["Ga", 0.8333, 0.1667, 0.1144], ["N", 0.1667, 0.6667, 0.1285], ["N", 0.3333, 1.0, 0.1285], ["N", 0.1667, 0.1667, 0.1285], ["N", 0.3333, 0.5, 0.1285], ["N", 0.5, 0.8333, 0.1285], ["N", 0.5, 0.3333, 0.1285], ["N", 0.6667, 0.6667, 0.1285], ["N", 0.8333, 1.0, 0.1285], ["N", 0.6667, 0.1667, 0.1285], ["N", 0.8333, 0.5, 0.1285], ["N", 0.0, 0.8333, 0.1285], ["N", 1.0, 0.3333, 0.1285], ["Ga", 0.1667, 0.6667, 0.1717], ["Ga", 0.3333, 1.0, 0.1717], ["Ga", 0.1667, 0.1667, 0.1717], ["Ga", 0.3333, 0.5, 0.1717], ["Ga", 0.5, 0.8333, 0.1717], ["Ga", 0.5, 0.3333, 0.1717], ["Ga", 0.6667, 0.6667, 0.1717], ["Ga", 0.8333, 1.0, 0.1717], ["Ga", 0.6667, 0.1667, 0.1717], ["Ga", 0.8333, 0.5, 0.1717], ["Ga", 0.0, 0.8333, 0.1717], ["Ga", 1.0, 0.3333, 0.1717], ["N", 0.0, 0.5, 0.1858], ["N", 0.1667, 0.8333, 0.1858], ["N", 0.0, 0.0, 0.1858], ["N", 0.1667, 0.3333, 0.1858], ["N", 0.3333, 0.6667, 0.1858], ["N", 0.3333, 0.1667, 0.1858], ["N", 0.5, 0.5, 0.1858], ["N", 0.6667, 0.8333, 0.1858], ["N", 0.5, 0.0, 0.1858], ["N", 0.6667, 0.3333, 0.1858], ["N", 0.8333, 0.6667, 0.1858], ["N", 0.8333, 0.1667, 0.1858], ["Ga", 0.0, 0.5, 0.2289], ["Ga", 0.1667, 0.8333, 0.2289], ["Ga", 0.0, 0.0, 0.2289], ["Ga", 0.1667, 0.3333, 0.2289], ["Ga", 0.3333, 0.6667, 0.2289], ["Ga", 0.3333, 0.1667, 0.2289], ["Ga", 0.5, 0.5, 0.2289], ["Ga", 0.6667, 0.8333, 0.2289], ["Ga", 0.5, 0.0, 0.2289], ["Ga", 0.6667, 0.3333, 0.2289], ["Ga", 0.8333, 0.6667, 0.2289], ["Ga", 0.8333, 0.1667, 0.2289], ["N", 0.1667, 0.6667, 0.243], ["N", 0.3333, 1.0, 0.243], ["N", 0.1667, 0.1667, 0.243], ["N", 0.3333, 0.5, 0.243], ["N", 0.5, 0.8333, 0.243], ["N", 0.5, 0.3333, 0.243], ["N", 0.6667, 0.6667, 0.243], ["N", 0.8333, 1.0, 0.243], ["N", 0.6667, 0.1667, 0.243], ["N", 0.8333, 0.5, 0.243], ["N", 0.0, 0.8333, 0.243], ["N", 1.0, 0.3333, 0.243], ["H", 0.3333, 1.0, 0.2655], ["H", 0.1667, 0.1667, 0.2655], ["H", 0.3333, 0.5, 0.2655], ["H", 0.5, 0.8333, 0.2655], ["H", 0.6667, 0.6667, 0.2655], ["H", 0.6667, 0.1667, 0.2655], ["H", 0.8333, 0.5, 0.2655], ["H", 0.0, 0.8333, 0.2655], ["H", 1.0, 0.3333, 0.2655], ["O", 0.0305, 0.4929, 0.6599], ["O", 0.0117, 0.3909, 0.9117], ["Ta", 0.387, 0.4199, 0.7413], ["O", 0.9457, 0.0701, 0.8993], ["Ta", 0.6688, 0.5492, 0.6796], ["O", 0.7464, 0.1511, 0.9037], ["Y", 0.3662, 0.4718, 0.8681], ["O", 0.3318, 0.6358, 0.9618], ["O", 0.4444, 0.9867, 0.8755], ["Ta", 0.9496, 0.5594, 0.9211], ["Ta", 0.1354, 0.1101, 0.8819], ["Ta", 0.9554, 0.3168, 0.6834], ["O", 0.9134, 0.2494, 0.8477], ["O", 0.8699, 0.2389, 0.7546], ["O", 0.3181, 0.2846, 0.9067], ["O", 0.119, 0.8013, 0.6611], ["O", 0.1839, 0.8274, 0.8712], ["Ta", 0.1084, 0.293, 0.7994], ["O", 0.0098, 0.205, 0.7043], ["O", 0.315, 0.1735, 0.9619], ["O", 0.6413, 0.7823, 0.9586], ["O", 0.562, 0.6096, 0.9002], ["O", 0.5144, 0.4684, 0.7718], ["O", 0.5346, 0.0355, 0.9581], ["Ta", 0.6947, 0.1554, 0.734], ["O", 0.2954, 0.2698, 0.7137], ["O", 0.3881, 0.8151, 0.7134], ["O", 0.5256, 0.391, 0.8542], ["O", 0.8386, 0.1971, 0.6554], ["O", 0.5727, 0.4877, 0.7167], ["O", 0.6787, 0.2597, 0.8567], ["O", 0.3678, 0.5671, 0.7294], ["O", 0.5604, 0.1774, 0.7546], ["O", 0.9926, 0.8536, 0.7718], ["Ta", 0.5022, 0.6674, 0.9314], ["O", 0.326, 0.6609, 0.8623], ["O", 0.3089, 0.5159, 0.9127], ["Ta", 0.4962, 0.7703, 0.7405], ["O", 0.6775, 0.406, 0.6605], ["O", 0.3625, 0.7055, 0.6595], ["O", 0.8032, 0.3076, 0.7064], ["O", 0.9573, 0.7368, 0.9073], ["O", 0.1327, 0.2797, 0.8749], ["O", 0.2945, 0.1371, 0.8609], ["Ta", 0.9373, 0.8999, 0.8132], ["O", 0.4906, 0.9904, 0.6568], ["O", 0.0674, 0.4836, 0.7185], ["Y", 0.7313, 0.6219, 0.7542], ["O", 0.9558, 0.5514, 0.8747], ["O", 0.7812, 0.4059, 0.9217], ["O", 0.286, 0.1711, 0.6585], ["O", 0.8312, 0.4859, 0.7541], ["O", 0.1742, 0.8639, 0.9623], ["O", 0.5982, 0.7698, 0.7077], ["O", 0.8129, 0.2251, 0.9625], ["O", 0.9642, 0.9622, 0.9628], ["O", 0.0439, 0.0974, 0.8026], ["Ta", 0.0323, 0.8664, 0.9421], ["O", 0.5875, 0.9682, 0.7567], ["O", 0.8935, 0.6695, 0.9574], ["Ta", 0.9683, 0.4442, 0.7547], ["O", 0.1708, 0.6631, 0.9154], ["O", 0.6684, 0.8636, 0.6539], ["Ta", 0.1547, 0.1703, 0.6852], ["O", 0.5291, 0.5466, 0.6576], ["Ta", 0.3233, 0.7835, 0.8875], ["Ta", 0.6666, 0.1942, 0.9372], ["O", 0.8333, 0.6964, 0.7083], ["Ta", 0.6675, 0.551, 0.835], ["Ta", 0.1308, 0.8137, 0.7593], ["O", 0.6541, 0.0347, 0.7025], ["O", 0.0031, 0.986, 0.6587], ["Ta", 0.8092, 0.3211, 0.8264], ["O", 0.0253, 0.5238, 0.9594], ["O", 0.5339, 0.911, 0.8126], ["Ta", 0.5392, 0.8731, 0.6778], ["O", 0.5327, 0.6236, 0.8315], ["O", 0.7543, 0.6971, 0.8025], ["O", 0.7763, 0.4728, 0.8187], ["O", 0.998, 0.3921, 0.7977], ["O", 0.4237, 0.6984, 0.7801], ["O", 0.1013, 0.6404, 0.7697], ["O", 0.7043, 0.1865, 0.8006], ["Ta", 0.5924, 0.7725, 0.8031], ["O", 0.1496, 0.3404, 0.962], ["O", 0.8318, 0.7001, 0.6561], ["Y", 0.1914, 0.6718, 0.6893], ["Ta", 0.4781, 0.1617, 0.8644], ["O", 0.4679, 0.8042, 0.9139], ["Ta", 0.9922, 0.8343, 0.685], ["Ta", 0.5043, 0.0394, 0.7901], ["O", 0.2455, 0.3834, 0.8247], ["Ta", 0.1727, 0.4904, 0.9397], ["O", 0.0132, 0.9548, 0.854], ["O", 0.1326, 0.3072, 0.6589], ["O", 0.6637, 0.7808, 0.763], ["O", 0.2086, 0.3401, 0.7648], ["O", 0.5162, 0.2169, 0.9091], ["O", 0.7871, 0.6698, 0.8622], ["Ta", 0.4384, 0.3037, 0.9366], ["O", 0.1058, 0.784, 0.7185], ["O", 0.0802, 0.9966, 0.7086], ["O", 0.6048, 0.3096, 0.9615], ["O", 0.1427, 0.0043, 0.9136], ["Ta", 0.9311, 0.2229, 0.8885], ["O", 0.4571, 0.116, 0.8217], ["O", 0.4819, 0.4811, 0.9566], ["Ta", 0.9949, 0.7297, 0.8631], ["O", 0.3107, 0.9368, 0.7731], ["O", 0.0052, 0.7653, 0.8223], ["O", 0.7796, 0.9199, 0.8186]]}, "structure_after_r2scan": {"lattice_angstrom": [[9.567, 5.524, 0.0], [-9.567, 5.524, 0.0], [0.0, 0.0, 45.388]], "sites_fractional": [["Ga", 0.0048, 0.4991, 0.6191], ["Ga", 0.1632, 0.8314, 0.619], ["Ga", 0.9998, 0.9992, 0.618], ["Ga", 0.164, 0.3308, 0.6187], ["Ga", 0.3402, 0.6722, 0.6185], ["Ga", 0.3292, 0.1673, 0.619], ["Ga", 0.5009, 0.5039, 0.6177], ["Ga", 0.6689, 0.8363, 0.6144], ["Ga", 0.4989, 0.0013, 0.6175], ["Ga", 0.6686, 0.3405, 0.6206], ["Ga", 0.8347, 0.6711, 0.6158], ["Ga", 0.8319, 0.1682, 0.6164], ["N", 0.1696, 0.6685, 0.6051], ["N", 0.3293, 0.9997, 0.6052], ["N", 0.1642, 0.1664, 0.6035], ["N", 0.3319, 0.5002, 0.6052], ["N", 0.5008, 0.8363, 0.6021], ["N", 0.4996, 0.3343, 0.6053], ["N", 0.667, 0.6675, 0.6024], ["N", 0.8377, 0.0046, 0.6032], ["N", 0.6649, 0.1725, 0.6048], ["N", 0.8381, 0.5025, 0.6051], ["N", 0.0022, 0.8352, 0.6032], ["N", 0.0013, 0.3346, 0.6032], ["Ga", 0.1671, 0.667, 0.5616], ["Ga", 0.3323, 0.9998, 0.5616], ["Ga", 0.1662, 0.1668, 0.5611], ["Ga", 0.3327, 0.4999, 0.5615], ["Ga", 0.4994, 0.8335, 0.5602], ["Ga", 0.5001, 0.3331, 0.5617], ["Ga", 0.6664, 0.6664, 0.5601], ["Ga", 0.8349, 0.0013, 0.5605], ["Ga", 0.6661, 0.1679, 0.5614], ["Ga", 0.8341, 0.4995, 0.5615], ["Ga", 0.0009, 0.8342, 0.5606], ["Ga", 0.0008, 0.3339, 0.5609], ["N", 0.0, 0.5, 0.5468], ["N", 0.1667, 0.8333, 0.5468], ["N", 0.0, 0.0, 0.5468], ["N", 0.1667, 0.3333, 0.5468], ["N", 0.3333, 0.6667, 0.5468], ["N", 0.3333, 0.1667, 0.5468], ["N", 0.5, 0.5, 0.5468], ["N", 0.6667, 0.8333, 0.5468], ["N", 0.5, 0.0, 0.5468], ["N", 0.6667, 0.3333, 0.5468], ["N", 0.8333, 0.6667, 0.5468], ["N", 0.8333, 0.1667, 0.5468], ["Ga", 0.0, 0.5, 0.5037], ["Ga", 0.1667, 0.8333, 0.5037], ["Ga", 0.0, 0.0, 0.5037], ["Ga", 0.1667, 0.3333, 0.5037], ["Ga", 0.3333, 0.6667, 0.5037], ["Ga", 0.3333, 0.1667, 0.5037], ["Ga", 0.5, 0.5, 0.5037], ["Ga", 0.6667, 0.8333, 0.5037], ["Ga", 0.5, 0.0, 0.5037], ["Ga", 0.6667, 0.3333, 0.5037], ["Ga", 0.8333, 0.6667, 0.5037], ["Ga", 0.8333, 0.1667, 0.5037], ["N", 0.1667, 0.6667, 0.4896], ["N", 0.3333, 1.0, 0.4896], ["N", 0.1667, 0.1667, 0.4896], ["N", 0.3333, 0.5, 0.4896], ["N", 0.5, 0.8333, 0.4896], ["N", 0.5, 0.3333, 0.4896], ["N", 0.6667, 0.6667, 0.4896], ["N", 0.8333, 1.0, 0.4896], ["N", 0.6667, 0.1667, 0.4896], ["N", 0.8333, 0.5, 0.4896], ["N", 0.0, 0.8333, 0.4896], ["N", 1.0, 0.3333, 0.4896], ["Ga", 0.1667, 0.6667, 0.4465], ["Ga", 0.3333, 1.0, 0.4465], ["Ga", 0.1667, 0.1667, 0.4465], ["Ga", 0.3333, 0.5, 0.4465], ["Ga", 0.5, 0.8333, 0.4465], ["Ga", 0.5, 0.3333, 0.4465], ["Ga", 0.6667, 0.6667, 0.4465], ["Ga", 0.8333, 1.0, 0.4465], ["Ga", 0.6667, 0.1667, 0.4465], ["Ga", 0.8333, 0.5, 0.4465], ["Ga", 0.0, 0.8333, 0.4465], ["Ga", 1.0, 0.3333, 0.4465], ["N", 0.0, 0.5, 0.4324], ["N", 0.1667, 0.8333, 0.4324], ["N", 0.0, 0.0, 0.4324], ["N", 0.1667, 0.3333, 0.4324], ["N", 0.3333, 0.6667, 0.4324], ["N", 0.3333, 0.1667, 0.4324], ["N", 0.5, 0.5, 0.4324], ["N", 0.6667, 0.8333, 0.4324], ["N", 0.5, 0.0, 0.4324], ["N", 0.6667, 0.3333, 0.4324], ["N", 0.8333, 0.6667, 0.4324], ["N", 0.8333, 0.1667, 0.4324], ["Ga", 0.0, 0.5, 0.3893], ["Ga", 0.1667, 0.8333, 0.3893], ["Ga", 0.0, 0.0, 0.3893], ["Ga", 0.1667, 0.3333, 0.3893], ["Ga", 0.3333, 0.6667, 0.3893], ["Ga", 0.3333, 0.1667, 0.3893], ["Ga", 0.5, 0.5, 0.3893], ["Ga", 0.6667, 0.8333, 0.3893], ["Ga", 0.5, 0.0, 0.3893], ["Ga", 0.6667, 0.3333, 0.3893], ["Ga", 0.8333, 0.6667, 0.3893], ["Ga", 0.8333, 0.1667, 0.3893], ["N", 0.1667, 0.6667, 0.3752], ["N", 0.3333, 1.0, 0.3752], ["N", 0.1667, 0.1667, 0.3752], ["N", 0.3333, 0.5, 0.3752], ["N", 0.5, 0.8333, 0.3752], ["N", 0.5, 0.3333, 0.3752], ["N", 0.6667, 0.6667, 0.3752], ["N", 0.8333, 1.0, 0.3752], ["N", 0.6667, 0.1667, 0.3752], ["N", 0.8333, 0.5, 0.3752], ["N", 0.0, 0.8333, 0.3752], ["N", 1.0, 0.3333, 0.3752], ["H", 0.3333, 1.0, 0.3527], ["H", 0.1667, 0.1667, 0.3527], ["H", 0.3333, 0.5, 0.3527], ["H", 0.5, 0.8333, 0.3527], ["H", 0.6667, 0.6667, 0.3527], ["H", 0.6667, 0.1667, 0.3527], ["H", 0.8333, 0.5, 0.3527], ["H", 0.0, 0.8333, 0.3527], ["H", 1.0, 0.3333, 0.3527], ["Ga", 0.9997, 0.4989, 0.9978], ["Ga", 0.1679, 0.8325, 0.0025], ["Ga", 0.9974, 0.9978, 0.0011], ["Ga", 0.1654, 0.3298, 0.0025], ["Ga", 0.3355, 0.6644, 0.0013], ["Ga", 0.3311, 0.1629, 0.0021], ["Ga", 0.4986, 0.4962, 0.9999], ["Ga", 0.6658, 0.8275, 0.9979], ["Ga", 0.5042, 0.0021, 0.9977], ["Ga", 0.6612, 0.3297, 0.0003], ["Ga", 0.8347, 0.6658, 0.9995], ["Ga", 0.8322, 0.1713, 0.0004], ["N", 0.1668, 0.6634, 0.0138], ["N", 0.3376, 0.999, 0.0141], ["N", 0.1644, 0.1629, 0.015], ["N", 0.3346, 0.4972, 0.0151], ["N", 0.5018, 0.8341, 0.0128], ["N", 0.4972, 0.3317, 0.015], ["N", 0.6665, 0.6623, 0.0138], ["N", 0.829, 0.9996, 0.0126], ["N", 0.6642, 0.1663, 0.015], ["N", 0.8328, 0.4964, 0.0126], ["N", 0.9996, 0.8321, 0.0156], ["N", 0.0002, 0.3353, 0.0146], ["Ga", 0.1662, 0.6654, 0.057], ["Ga", 0.335, 0.0, 0.0572], ["Ga", 0.1662, 0.166, 0.0577], ["Ga", 0.3342, 0.4997, 0.0576], ["Ga", 0.501, 0.8345, 0.0564], ["Ga", 0.5001, 0.3339, 0.0575], ["Ga", 0.6668, 0.6661, 0.0567], ["Ga", 0.8321, 0.9998, 0.0565], ["Ga", 0.6658, 0.1664, 0.0572], ["Ga", 0.8336, 0.4996, 0.0564], ["Ga", 0.9995, 0.833, 0.0577], ["Ga", 0.9996, 0.3341, 0.0572], ["N", 0.0, 0.5, 0.0713], ["N", 0.1667, 0.8333, 0.0713], ["N", 0.0, 0.0, 0.0713], ["N", 0.1667, 0.3333, 0.0713], ["N", 0.3333, 0.6667, 0.0713], ["N", 0.3333, 0.1667, 0.0713], ["N", 0.5, 0.5, 0.0713], ["N", 0.6667, 0.8333, 0.0713], ["N", 0.5, 0.0, 0.0713], ["N", 0.6667, 0.3333, 0.0713], ["N", 0.8333, 0.6667, 0.0713], ["N", 0.8333, 0.1667, 0.0713], ["Ga", 0.0, 0.5, 0.1144], ["Ga", 0.1667, 0.8333, 0.1144], ["Ga", 0.0, 0.0, 0.1144], ["Ga", 0.1667, 0.3333, 0.1144], ["Ga", 0.3333, 0.6667, 0.1144], ["Ga", 0.3333, 0.1667, 0.1144], ["Ga", 0.5, 0.5, 0.1144], ["Ga", 0.6667, 0.8333, 0.1144], ["Ga", 0.5, 0.0, 0.1144], ["Ga", 0.6667, 0.3333, 0.1144], ["Ga", 0.8333, 0.6667, 0.1144], ["Ga", 0.8333, 0.1667, 0.1144], ["N", 0.1667, 0.6667, 0.1285], ["N", 0.3333, 1.0, 0.1285], ["N", 0.1667, 0.1667, 0.1285], ["N", 0.3333, 0.5, 0.1285], ["N", 0.5, 0.8333, 0.1285], ["N", 0.5, 0.3333, 0.1285], ["N", 0.6667, 0.6667, 0.1285], ["N", 0.8333, 1.0, 0.1285], ["N", 0.6667, 0.1667, 0.1285], ["N", 0.8333, 0.5, 0.1285], ["N", 0.0, 0.8333, 0.1285], ["N", 1.0, 0.3333, 0.1285], ["Ga", 0.1667, 0.6667, 0.1717], ["Ga", 0.3333, 1.0, 0.1717], ["Ga", 0.1667, 0.1667, 0.1717], ["Ga", 0.3333, 0.5, 0.1717], ["Ga", 0.5, 0.8333, 0.1717], ["Ga", 0.5, 0.3333, 0.1717], ["Ga", 0.6667, 0.6667, 0.1717], ["Ga", 0.8333, 1.0, 0.1717], ["Ga", 0.6667, 0.1667, 0.1717], ["Ga", 0.8333, 0.5, 0.1717], ["Ga", 0.0, 0.8333, 0.1717], ["Ga", 1.0, 0.3333, 0.1717], ["N", 0.0, 0.5, 0.1858], ["N", 0.1667, 0.8333, 0.1858], ["N", 0.0, 0.0, 0.1858], ["N", 0.1667, 0.3333, 0.1858], ["N", 0.3333, 0.6667, 0.1858], ["N", 0.3333, 0.1667, 0.1858], ["N", 0.5, 0.5, 0.1858], ["N", 0.6667, 0.8333, 0.1858], ["N", 0.5, 0.0, 0.1858], ["N", 0.6667, 0.3333, 0.1858], ["N", 0.8333, 0.6667, 0.1858], ["N", 0.8333, 0.1667, 0.1858], ["Ga", 0.0, 0.5, 0.2289], ["Ga", 0.1667, 0.8333, 0.2289], ["Ga", 0.0, 0.0, 0.2289], ["Ga", 0.1667, 0.3333, 0.2289], ["Ga", 0.3333, 0.6667, 0.2289], ["Ga", 0.3333, 0.1667, 0.2289], ["Ga", 0.5, 0.5, 0.2289], ["Ga", 0.6667, 0.8333, 0.2289], ["Ga", 0.5, 0.0, 0.2289], ["Ga", 0.6667, 0.3333, 0.2289], ["Ga", 0.8333, 0.6667, 0.2289], ["Ga", 0.8333, 0.1667, 0.2289], ["N", 0.1667, 0.6667, 0.243], ["N", 0.3333, 1.0, 0.243], ["N", 0.1667, 0.1667, 0.243], ["N", 0.3333, 0.5, 0.243], ["N", 0.5, 0.8333, 0.243], ["N", 0.5, 0.3333, 0.243], ["N", 0.6667, 0.6667, 0.243], ["N", 0.8333, 1.0, 0.243], ["N", 0.6667, 0.1667, 0.243], ["N", 0.8333, 0.5, 0.243], ["N", 0.0, 0.8333, 0.243], ["N", 1.0, 0.3333, 0.243], ["H", 0.3333, 1.0, 0.2655], ["H", 0.1667, 0.1667, 0.2655], ["H", 0.3333, 0.5, 0.2655], ["H", 0.5, 0.8333, 0.2655], ["H", 0.6667, 0.6667, 0.2655], ["H", 0.6667, 0.1667, 0.2655], ["H", 0.8333, 0.5, 0.2655], ["H", 0.0, 0.8333, 0.2655], ["H", 1.0, 0.3333, 0.2655], ["O", 0.0365, 0.4869, 0.6595], ["O", 0.0267, 0.3772, 0.9094], ["Ta", 0.3913, 0.3967, 0.7421], ["O", 0.9524, 0.0467, 0.8945], ["Ta", 0.6713, 0.5406, 0.68], ["O", 0.7619, 0.1391, 0.9038], ["Y", 0.3733, 0.4565, 0.8676], ["O", 0.3403, 0.63, 0.9613], ["O", 0.4579, 0.9773, 0.876], ["Ta", 0.9673, 0.5354, 0.9124], ["Ta", 0.1546, 0.0997, 0.8832], ["Ta", 0.9704, 0.31, 0.6833], ["O", 0.9259, 0.2323, 0.8455], ["O", 0.8858, 0.2091, 0.7563], ["O", 0.3221, 0.2589, 0.9063], ["O", 0.1199, 0.7921, 0.6606], ["O", 0.2003, 0.8051, 0.8663], ["Ta", 0.1071, 0.2749, 0.7991], ["O", 0.0151, 0.1891, 0.7039], ["O", 0.331, 0.1697, 0.9613], ["O", 0.6459, 0.7744, 0.9591], ["O", 0.5725, 0.5831, 0.9022], ["O", 0.5183, 0.4395, 0.7725], ["O", 0.5428, 0.033, 0.9576], ["Ta", 0.7053, 0.1271, 0.7371], ["O", 0.2989, 0.2469, 0.7148], ["O", 0.3956, 0.7995, 0.714], ["O", 0.5284, 0.3678, 0.854], ["O", 0.8407, 0.1962, 0.6562], ["O", 0.5768, 0.4707, 0.717], ["O", 0.6896, 0.2438, 0.8557], ["O", 0.3772, 0.5456, 0.7289], ["O", 0.5675, 0.1509, 0.7554], ["O", 0.9962, 0.8347, 0.7707], ["Ta", 0.5128, 0.6527, 0.9316], ["O", 0.349, 0.6499, 0.8604], ["O", 0.3204, 0.5004, 0.9129], ["Ta", 0.5005, 0.7442, 0.7399], ["O", 0.6831, 0.3997, 0.6607], ["O", 0.3673, 0.6999, 0.6589], ["O", 0.8316, 0.2998, 0.7122], ["O", 0.971, 0.7123, 0.9069], ["O", 0.1452, 0.2687, 0.8759], ["O", 0.2985, 0.1122, 0.8591], ["Ta", 0.9443, 0.8834, 0.8115], ["O", 0.4935, 0.9828, 0.6572], ["O", 0.0871, 0.4714, 0.7164], ["Y", 0.7355, 0.5919, 0.755], ["O", 0.9704, 0.5374, 0.8697], ["O", 0.7945, 0.3926, 0.9195], ["O", 0.291, 0.164, 0.6582], ["O", 0.8336, 0.4583, 0.7544], ["O", 0.1644, 0.8431, 0.9622], ["O", 0.6055, 0.7575, 0.7063], ["O", 0.822, 0.2207, 0.9622], ["O", 0.9907, 0.9772, 0.9611], ["O", 0.0524, 0.08, 0.8025], ["Ta", 0.0217, 0.8453, 0.9426], ["O", 0.6006, 0.9438, 0.7573], ["O", 0.8691, 0.6821, 0.9599], ["Ta", 0.9688, 0.4144, 0.7511], ["O", 0.1895, 0.6494, 0.9121], ["O", 0.6719, 0.8598, 0.6536], ["Ta", 0.1583, 0.1554, 0.6856], ["O", 0.5313, 0.537, 0.6578], ["Ta", 0.3429, 0.7715, 0.8854], ["Ta", 0.6792, 0.1873, 0.9359], ["O", 0.8379, 0.679, 0.7087], ["Ta", 0.6728, 0.526, 0.834], ["Ta", 0.135, 0.7919, 0.7591], ["O", 0.6618, 0.0279, 0.7023], ["O", 0.0079, 0.9779, 0.659], ["Ta", 0.8173, 0.3033, 0.8243], ["O", 0.0353, 0.5224, 0.9564], ["O", 0.5372, 0.8854, 0.8127], ["Ta", 0.5425, 0.8654, 0.678], ["O", 0.5398, 0.6012, 0.8313], ["O", 0.7581, 0.6761, 0.8022], ["O", 0.7697, 0.4433, 0.8149], ["O", 0.9997, 0.3774, 0.7961], ["O", 0.4286, 0.6744, 0.7797], ["O", 0.1018, 0.6157, 0.7661], ["O", 0.7119, 0.1604, 0.8004], ["Ta", 0.5978, 0.7482, 0.8024], ["O", 0.1546, 0.3335, 0.9622], ["O", 0.8323, 0.6947, 0.6563], ["Y", 0.1963, 0.6633, 0.6888], ["Ta", 0.4896, 0.1518, 0.8642], ["O", 0.4855, 0.7898, 0.9122], ["Ta", 0.9938, 0.8213, 0.6854], ["Ta", 0.5074, 0.0143, 0.7908], ["O", 0.2414, 0.3654, 0.8249], ["Ta", 0.1835, 0.4829, 0.9394], ["O", 0.0186, 0.9222, 0.8527], ["O", 0.1372, 0.3002, 0.6593], ["O", 0.6652, 0.751, 0.7619], ["O", 0.2133, 0.3246, 0.7652], ["O", 0.5292, 0.2098, 0.9084], ["O", 0.7962, 0.6383, 0.8611], ["Ta", 0.4537, 0.3008, 0.9364], ["O", 0.1112, 0.7724, 0.7178], ["O", 0.0837, 0.9832, 0.7087], ["O", 0.6169, 0.3085, 0.9601], ["O", 0.1438, 0.9781, 0.9121], ["Ta", 0.9422, 0.2044, 0.8862], ["O", 0.4667, 0.0967, 0.8217], ["O", 0.4843, 0.4717, 0.9579], ["Ta", 0.0129, 0.7301, 0.8599], ["O", 0.3158, 0.9098, 0.7737], ["O", 0.012, 0.7407, 0.8192], ["O", 0.7865, 0.9018, 0.8164]]}, "definitions": "The barrier for holes is the channel's valence edge less the insulator's, and that for electrons is the insulator's conduction edge less the channel's. By our own rule, the glass's valence edge passes over one filled level for every 20 anions, which in oxides usually puts it 0.2 to 0.7 eV under the highest, and with nitrogen can put it further. Its conduction edge passes over up to as many empty levels that are spread over fewer than ten atoms.", "run_times": ["r²SCAN and HSE06 on the channel's crystal (4 atoms): 11 s on 16 vCPUs (Intel Xeon).", "melt, quench and vibrations of the glass with PET-MAD, 6 runs (102 atoms): 2,096 to 2,597 s each on 4 vCPUs (AMD EPYC).", "r²SCAN relaxation of the glass in the DFT code, 6 runs (102 atoms): 348 to 755 s each on 16 vCPUs (AMD EPYC).", "levels of the glass in the DFT code, once with HSE06 and twice with dielectric-dependent PBE0, 6 runs (102 atoms): 241 to 563 s each on 16 vCPUs (AMD EPYC).", "melt and quench of the insulator on the channel with PET-MAD, 10 runs (279 atoms): 862 to 1,894 s each on 16 vCPUs (AMD EPYC, Intel Xeon).", "r²SCAN relaxation of the stack in the DFT code, 10 runs (369 atoms): 432 to 1,360 s each on 16 vCPUs (AMD EPYC, Intel Xeon)."]}